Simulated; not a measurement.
{"subject": "Diffusion of one Ru adatom on two layers of pseudomorphic Ta on W(110)", "series": ["Adatoms on two layers of pseudomorphic Ta on W(110), in which the adatom changes", "Ru adatoms on W(110), with a pseudomorphic cap beneath them, in which the cap changes"], "substrate": "The cell has Ta₃₂W₄₈ and one adatom, in 10.95 × 10.95 Å at 109°, and is 24.4 Å high. It was cut from the bcc crystal (a = 3.162 Å in r²SCAN+rVV10), with close-packed rows along x, and its lowest 32 atoms are held. The added element's arrangement is a chosen model, begun on the sites that continue the metal's own stacking, and wasn't compared with others, such as mixed, clustered or misfitted ones. The clean slab was relaxed in each semilocal method, also from one random shake, which found nothing lower by over 0.02 eV. No other reconstruction was tried, whatever the real face does.", "method": {"r²SCAN+rVV10": "Plane-wave PAW in the DFT code, with a cutoff of 450 eV (the middle of a smooth one), 3 × 3 k-points centred on Γ, Gaussian smearing of 0.15 eV extrapolated to zero, and a dipole correction. Sites and saddles were run without spin, unless a test of each found a lower magnetic state. Each site and saddle is converged to 0.03 eV/Å on DFT's own forces, and each saddle's DFT curvature along its path is negative or nearly zero, unless a doubt says otherwise. Forces had an SCF tolerance of 1e-6 eV an atom, which is looser than the default. Each energy had the default, and the program's search for lower electronic states.", "PBEsol": "Converged in the same way at its own lattice constant (-0.2%), with a cutoff of 420 eV. Its points began at r²SCAN+rVV10's, and it had no search of its own for other sites or paths.", "RPBE": "Converged in the same way at its own lattice constant (+1.1%), with a cutoff of 420 eV. Its points began at r²SCAN+rVV10's, and it had no search of its own for other sites or paths.", "search": "The learned potential PET-MAD-S v1.6.0 and then PET-OMAD-S v1.0.0, corrected to this case's 9 r²SCAN+rVV10 points, proposed the structures. From 6 unlike places it found 1 site and traced 2 paths between sites, and 2 exchanges with one surface atom, of which DFT followed the lowest if it came within about 0.6 eV of the hops. Every energy here is DFT's, but which sites a saddle joins, and the stability of each point in other directions, rest on that corrected potential. An exchange that DFT didn't follow can still end far below the adatom's lowest site.", "left_out": "The energies have no zero-point or thermal part, and no spin–orbit coupling. The cell is neutral, and the surface has no defects but those named."}, "known_errors": ["No measurement on a strained, capped, alloyed or partly covered metal was compared. Against 87 measured barriers on flat faces, mostly of metals, r²SCAN+rVV10's median error is 26% (0.08 eV), more often too high than too low, which misses our mark of 20%. Between cases that share an adatom or a substrate and differ by over 0.1 eV, it has the right order in 169 of 186 pairs, with a mean error of 47% of the mean difference. The measurements have errors too, and those of different laboratories sometimes differ severalfold. On the 67 that all three have, the median errors are 25% in r²SCAN+rVV10, 26% in PBEsol and 19% in RPBE.", "Against 26 measured adsorption energies of metal atoms, nearly all on metals, r²SCAN+rVV10's median error is 26% (0.53 eV; always guessing the measured median gives 15%), and it binds too strongly in 21. That misses our mark of 10%.", "A harder search from other starts, begun on another potential, was made for 24 random cases of this sort. It changed none of 31 barriers by over 0.03 eV, and 2 more had a value in only one of the searches. Rearranged structures are only met by chance, and it met one over 0.1 eV below the usual search's lowest in 1 of those cases. In one its lowest site was 1.6 eV (20%) higher.", "In 15 random cases on flat metals, two more layers with a finer k-mesh and more vacuum changed barriers by a mean of 0.01 eV (2% of their mean size) and at most 0.03 eV, and adsorption energies by a mean of 0.04 eV (1% or less of their mean size) and at most 0.14 eV. In 1 case the larger cell gave no barrier. In one more the two cells' lowest sites were unlike structures, 2.8 eV apart.", "In 11 random cases on flat metals, a wider cell changed barriers by a mean of 0.01 eV (3% of their mean size) and at most 0.07 eV, and adsorption energies by a mean of 0.04 eV (1% of their mean size) and at most 0.11 eV. In one more the two cells' lowest sites were unlike structures, 1.1 eV apart."], "meanings": "An adsorption energy is from the clean slab and the free atom, and is negative where the atom binds. A barrier for hopping is the highest saddle on the lowest route that was found from the adatom's lowest site to a copy of it, less that site's energy. A structure counts as rearranged, and not as a site, if an atom of the slab has left its place, or if the adatom lies over 2 Å below where it would touch the slab from above (by covalent radii).", "energies_eV": {"barrier for hopping, in the easiest direction": {"r²SCAN+rVV10": 0.622, "PBEsol": 0.638, "RPBE": 0.613}, "adsorption energy": {"r²SCAN+rVV10": -6.639, "PBEsol": -7.44, "RPBE": -6.149}}, "agreement_between_methods": ["The barrier for hopping spans 0.025 eV among these 3 methods, or 4% of their mean size.", "The adsorption energy spans 1.291 eV among these 3 methods, or 19% of their mean size.", "They agree on the sign of each energy that more than one of them gives."], "rates_per_second": {"about": "At 25, 100, 250 and 400 °C, for crossing one copy of that saddle from the site that its barrier counts from, by transition-state theory with no tunnelling or recrossing. Every method takes r²SCAN+rVV10's prefactors, which treat the adatom alone, on a held slab, as a quantum harmonic oscillator. The prefactors haven't been checked against measurements, and an error of 0.1 eV in a barrier changes a rate 49-fold at 25 °C and 5.6-fold at 400 °C.", "hopping, in the easiest direction": {"prefactor": "1.7e12, 1.7e12, 1.7e12, 1.7e12 (from vibrations of 1.7, 4.3 and 6.9 THz at the site, and 4.2 and 7.0 THz across the saddle)", "r²SCAN+rVV10": "5.3e1, 6.9e3, 1.8e6, 3.8e7", "PBEsol": "2.9e1, 4.2e3, 1.2e6, 2.9e7", "RPBE": "7.6e1, 9.2e3, 2.2e6, 4.5e7", "fastest_over_slowest": "2.6, 2.2, 1.7, 1.5"}}, "routes_in_r²SCAN+rVV10": {"barrier for hopping, in the easiest direction": "Routes of this height span the whole plane. On the corrected potential one of them has 1 move, of 2.7 Å, and advances by (2.7, 0.0) Å."}, "sites_and_saddles_in_r²SCAN+rVV10": {"lowest site": {"place": "a long bridge (the lattice's own site)", "nearest_neighbours_A": "2 Ta at 2.42, 1 Ta at 2.76, 1 Ta at 2.77", "height_over_the_clean_slab's_outermost_atom_A": 1.76, "most_displaced_atom_of_the_slab": "Ta, by 0.10 Å", "adatom's_Bader_charge_e": -0.93, "adatom's_Hirshfeld_moment_muB": 0.0, "change_in_the_work_function_eV": -0.31, "atoms_around_the_adatom_A": "Ru 0.00 0.00 0.00; Ta -0.95 -1.33 -1.79; Ta 0.94 1.34 -1.79; Ta 1.80 -1.27 -1.67; Ta -1.80 1.28 -1.67; Ta 0.00 0.00 -4.16"}, "saddle of the hop": {"energy_over_the_lowest_site_eV": 0.622, "place": "a short bridge", "nearest_neighbours_A": "2 Ta at 2.37", "height_over_the_clean_slab's_outermost_atom_A": 1.81, "most_displaced_atom_of_the_slab": "Ta, by 0.13 Å", "adatom's_Bader_charge_e": -0.85, "adatom's_Hirshfeld_moment_muB": 0.0, "change_in_the_work_function_eV": -0.29, "adatom's_rough_share_of_the_motion_along_the_path": 0.94, "atoms_around_the_adatom_A": "Ru 0.00 0.00 0.00; Ta 1.47 -0.01 -1.86; Ta -1.47 0.01 -1.86; Ta 0.42 2.50 -1.71; Ta -0.42 -2.50 -1.71; Ta 2.33 -2.63 -1.77; Ta -2.33 2.63 -1.77"}}, "clean_surface": {"work_function_eV": {"r²SCAN+rVV10": 5.17, "PBEsol": 5.04, "RPBE": 4.82}, "top_layer's_d_band_centre_from_the_Fermi_level_eV": {"r²SCAN+rVV10": {"Ta": 1.27}}}, "free_atom": {"moment_muB": {"r²SCAN+rVV10": 4.0, "PBEsol": 4.0, "RPBE": 4.0}}, "run_times": ["r²SCAN+rVV10 relaxation of a bulk metal in the DFT code (1 atoms): 9 s on 8 vCPUs (AMD EPYC).", "r²SCAN+rVV10 relaxation of a clean slab (80 atoms): 785 s on 16 vCPUs (AMD EPYC).", "search for sites and paths on the learned potential PET-MAD-S v1.6.0 (81 atoms): 162 s on 8 vCPUs (Intel Xeon).", "r²SCAN+rVV10 single points that steer the search in the DFT code, 2 runs (81 atoms): 434 to 1,318 s each on 16 vCPUs (AMD EPYC, AMD EPYC 9755).", "search for sites and paths on the learned potential PET-OMAD-S v1.0.0, corrected to the DFT points so far, 2 runs (81 atoms): 141 to 306 s each on 8 vCPUs (AMD EPYC).", "r²SCAN+rVV10 points that settle a minimum, and its search for lower states, in the DFT code (81 atoms): 1,203 s on 16 vCPUs (Intel Xeon).", "r²SCAN+rVV10 points that settle a saddle, and its search for lower states, in the DFT code (81 atoms): 1,992 s on 16 vCPUs (AMD EPYC).", "r²SCAN+rVV10 single point of a clean slab, with the search for lower states, in the DFT code (80 atoms): 2,415 s on 16 vCPUs (Intel Xeon).", "r²SCAN+rVV10 states of a free atom in the DFT code (1 atoms): 40 s on 8 vCPUs (AMD EPYC).", "r²SCAN+rVV10 single points for the adatom's vibrations in the DFT code, 2 runs (81 atoms): 450 to 587 s each on 16 vCPUs (AMD EPYC, Intel Xeon).", "PBEsol relaxation of a bulk metal in the DFT code (1 atoms): 8 s on 8 vCPUs (AMD EPYC).", "PBEsol relaxation of a clean slab, 2 runs (80 atoms): 40 to 394 s each on 16 vCPUs (AMD EPYC).", "PBEsol single point of a clean slab, with the search for lower states, in the DFT code (80 atoms): 454 s on 16 vCPUs (AMD EPYC).", "PBEsol states of a free atom in the DFT code (1 atoms): 14 s on 8 vCPUs (AMD EPYC).", "PBEsol points that settle a minimum, and its search for lower states, in the DFT code (81 atoms): 584 s on 16 vCPUs (Intel Xeon).", "PBEsol points that settle a saddle, and its search for lower states, in the DFT code (81 atoms): 1,084 s on 16 vCPUs (Intel Xeon).", "RPBE relaxation of a bulk metal in the DFT code (1 atoms): 7 s on 8 vCPUs (AMD EPYC).", "RPBE relaxation of a clean slab, 2 runs (80 atoms): 38 to 388 s each on 16 vCPUs (AMD EPYC).", "RPBE single point of a clean slab, with the search for lower states, in the DFT code (80 atoms): 573 s on 16 vCPUs (AMD EPYC).", "RPBE states of a free atom in the DFT code (1 atoms): 16 s on 8 vCPUs (AMD EPYC).", "RPBE points that settle a minimum, and its search for lower states, in the DFT code (81 atoms): 1,031 s on 16 vCPUs (AMD EPYC 9755).", "RPBE points that settle a saddle, and its search for lower states, in the DFT code (81 atoms): 610 s on 16 vCPUs (AMD EPYC)."]}